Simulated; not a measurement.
{"formula": "LaRhSn2", "space_group": "Cmcm", "property": "dilute substitutional solute", "of": {"solute": "Si"}, "method": {"name": "r²SCAN supercell, relaxed in a fixed cell and corrected for its strain", "program": "dft", "known_error": "In pure non-magnetic metals, plain r²SCAN missed 22 measured heats of solution by 0.13 eV on average and up to 0.5, 32 changes of volume by 0.6 Å³ and up to 3.8, with transition metals' the worst, and 18 bindings with a vacancy by 0.07 eV and up to 0.2, and all three heats at saturation were 0.3 to 0.7 eV too high; no compound was checked."}, "notes": ["One atom of Si took the place of one of Sn or Rh or La in a supercell of 48 atoms that repeats every 10.3 Å, and the atoms were relaxed in the fixed cell. Each of four unlike sites was calculated.", "An element's sites are numbered in the order in which the structure lists them.", "The values leave out spin–orbit coupling."], "values": {"replaces": "Sn", "site": ["Sn", "4c", 0, 0.7492, 0.25], "heat_of_solution_from_its_element_eV": -0.81, "chemical_potential_of_the_replaced_atom_for_that_heat_from_its_element_eV": -0.56, "heat_of_solution_at_saturation_eV": 0.39, "change_of_volume_Å3_per_solute_atom": -10.6}, "structure": {"cell": {"a": 4.576, "b": 18.861, "c": 4.618}, "sites": [["La", "4c", 0, 0.112, 0.25], ["Rh", "4c", 0, 0.3205, 0.25], ["Sn", "4c", 0, 0.4556, 0.25], ["Sn", "4c", 0, 0.7492, 0.25]], "relaxed_in": "r²SCAN", "starting_structure": "a calculated one from the Materials Project"}, "ground_state": {"method": "r²SCAN", "program": "dft", "energy_above_hull_meV_per_atom": 0, "magnetic_order": "none"}, "notes_on_the_results": {"notes": ["Its heat of solution on Sn2 is −0.81 eV, counted from Si (space group Fd-3m), so dissolving it gives off heat. That is for the growth of the host that favours the solute most, with a chemical potential, counted from the element at 0 K, of −0.56 eV for Sn, in equilibrium with solid LaRhSn from the Materials Project. The heat would be −0.49 eV on Sn1, 0.38 eV on Rh and 2.40 eV on La, in the growth that favours each. So those differences needn't be site preferences. The Si prefers the site of Sn2 to that of Rh by 1.24 eV where the host is grown poorest in Sn, the site of Sn2 to that of Rh by 0.81 eV where it is poorest in Rh, and the site of Sn2 to that of Rh by 0.97 eV where it is poorest in La. At saturation the heat on Sn2 is 0.39 eV, with chemical potentials, counted from the elements at 0 K, of −0.83 eV for Si and −0.18 eV for Sn, in equilibrium with solid LaRh₃Si₂ from the Materials Project and solid La₂RhSn₄ (structure by analogy). That heat depends on how stable solid La₂RhSn₄ really is, for which only a predicted structure was used. The higher the heat at saturation, the less dissolves.", "With the Si on Sn2, relaxing moves the nearest atoms: 4 Rh by 0.22 Å inwards. The Si stays on the site, and as nearest neighbours has 4 Rh at 2.43 Å. By the cell's stress and the host's bulk modulus, each atom of Si would shrink the crystal by 10.6 Å³, or 43% of a mean atom's volume. For the fixed cell's strain, 0.02 eV has been taken off its energy there. This state has no moments, and no run started with one on the solute.", "On Sn1 the Si would change the volume by −11.6 Å³, and has 1 Rh at 2.29 Å and 2 Sn at 2.71 Å. On Rh it would change the volume by +3.6 Å³, and has 5 Sn at 2.55 to 2.84 Å. On La it would change the volume by −1.9 Å³, ends 1.69 Å off the site, and has 2 Rh at 2.34 Å and 1 Sn at 2.80 Å.", "No site between the atoms was calculated. Each cell was relaxed again after the Si had been pushed 0.3 Å off its place, so that no symmetry could hold it. That lowered the cell's energy by 0.03 eV for the lone Si on Rh and 0.70 eV for the lone Si on La, and the results above are for those forms. A lower form may still have been missed. Zero-point motion and the entropy of vibrations are left out."]}, "run_times": {"this_property": ["Choice of a supercell: 3 s on 16 vCPUs (AMD EPYC).", "r²SCAN single point, 17 runs: from 29 s (8 atoms, 720 k-points) to 4.9 min (48 atoms, 120 k-points) on 16 vCPUs (AMD EPYC), summing to 37 min.", "r²SCAN relaxation in a fixed cell, 14 runs (48 atoms, 18 k-points): from 47 s (4 steps) to 3.6 min (16 steps) on 16 vCPUs (AMD EPYC), summing to 18 min.", "Together these used 15 vCPU-hours.", "Its runs, timed or not, include those on the perfect crystal, but not any shared ones behind its elements' energies and its competing phases."]}}